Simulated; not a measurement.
{"film": "amorphous Sn–Zn oxide (Sn:Zn = 1:2)", "defect": "one added H", "series": "Added H atoms in amorphous Sn–Zn oxide (Sn:Zn = 1:2), from site to site", "method": "Plane-wave PAW DFT in our DFT code, at the one k-point (¼, ¼, ¼) and at the film's own fixed lattice. r²SCAN found the structures, with the middle of a smooth cutoff at 330 eV in the searches and then at 540 eV. HSE06, DD-PBE0 and HISS are single points at those structures, at 510 eV. DD-PBE0 has 1/ε∞ = 0.269 of exact exchange, by the film's calculated ε∞, and HISS is a double range-separated hybrid. An even number of electrons was relaxed without spin, and then tested for a lower magnetic state in r²SCAN, but in the hybrids only at saddles with a narrow gap. \"HSE06, relaxed\" is no single point, but has each structure converged again in HSE06. At each charge DFT relaxed starting structures about the site, and for a full shell that stayed there a learned potential proposed more. The lowest form at the site was taken, which needn't be the lowest in the cell. Where hops were searched, it then settled, step by step, into any lower minimum that it reaches with its electrons kept, either over less than 0.2 eV or, if that minimum is no hop away, by a way no higher than its lowest hop. Values are for the settled form unless they say otherwise. H was searched throughout one sphere, of radius 3.5 Å about an O, so its forms lie at different places. At +1 it's a hydroxyl. At −1 it was searched as H⁻ on metal, and separately as a hydroxyl beside two electrons that metals trap within 4.2 Å of the H, and a level takes the lower of those in each method unless it says otherwise. That second search mostly began by drawing two metals together as the O between them made way, or by making room for a lone pair on any Sn, Sb or Ge. It had no learned potential, hops or settling, so how fast its form arises is unknown, and charge 0 wasn't started from it. A formation energy has the Fermi level at the conduction edge, counts O from ½O₂ and H from ½H₂ at rest, and has Kumagai and Oba's correction for a charge's images. A level (q/q′) is the Fermi level at which those charges tie. Levels are counted from the same method's conduction edge in the perfect cell, with its atoms at rest, so a negative one is in the gap and a positive one in the band. That edge is at Γ, from a 2×2×2 mesh. Electrons that spread over more than a quarter of the atoms are the band's, and give no value. Atoms' shares and charges, lengths and harmonic wavenumbers are r²SCAN's. A free energy adds the ideal gas and three modes for each atom that comes or goes, and no other change in the film's vibrations or edges. To see whether the glass itself had relaxed, each full shell's form was undone, with any missing O put back in the best of up to 25 holes. A form one hop away wasn't, and may include such a gain. It's the end of one of the lowest few hops, and others may end lower. A metal counts as bonded to O and to H within 2.6 and 2.35 Å for Sn and 2.5 and 2.25 Å for Zn. A bond to O is broken or made if it passes that by 0.15 Å on both sides. Coordinates are in Å from the O, the vacant site, the H or the middle of two H.", "film's_making": "The film is modelled by 6 cubic and periodic cells of 154 atoms, with no surface and no hydrogen of their own. They're fully oxidised (Sn at +4, Zn at +2), so no cation dopes them, and they have no carriers. A learned potential cooled each from a melt, at 30 K/ps from 1,900 to 700 K, at no pressure. Its cations began mixed at random, and cells so small can't show whether they would separate. 1 more of this film's cells was dropped for beginning to crystallise. r²SCAN relaxed the cells to zero pressure, though a cube keeps a shear stress, mostly of 1 to 2 GPa, and aged them: it put a vacancy (neutral, and +2) or a proton at each O, or a hydride beside each metal atom, relaxed, undid that and relaxed again, and kept forms that were over 0.04 eV lower with no O–O or metal–metal bond. A wider search can still find lower ones. A sputtered or ALD film isn't made so, and its structure may differ.", "known_errors": "A random sample of defects was repeated, across some tens of amorphous oxides of In or Sn with various other cations. At the same structures, 34 r²SCAN levels differed in VASP by 0.03 eV, and 70 formation energies by 0.05 (root mean squares; 2 and 4% of the gap). From each method's conduction edge, 136 levels lay on average 0.53 eV higher in r²SCAN than in the RPA with G₀W₀'s edge, and 0.38 higher in HSE06 (20 and 14% of G₀W₀'s gap). DD-PBE0's and HISS's differed from the RPA's by 2 and 4% of it (root mean squares), though their gaps are 19 and 23% wider. None of those was a one-electron level, or that of a hydroxyl's own search. At 16 sites in ten oxides with other cations than In, Ga and Zn, about 50% more starts were added to r²SCAN's search for a hydroxyl at −1. Fourteen kept their energy within 0.05 eV. One came out 0.09 eV higher, and one 0.74 lower, which lowers its level by about a third of r²SCAN's gap. The following tests are of the same methods in amorphous In–Ga–Zn oxides. At 34 sites r²SCAN's search was repeated with twice the effort and another seed. Of their 60 forms, 49 kept their energy within 0.05 eV. Seven came out lower, by up to 0.4 eV (about 30% of r²SCAN's gap), and four higher, by up to 0.75. Forms in five compositions were relaxed again in cells eight times as large, in r²SCAN at the lower cutoff and with no new search. Some bare vacancies then gave their electrons to the band, and fell by 0.4 to 1.5 eV (30% of r²SCAN's gap or more), so the small cell can hold forms that a film wouldn't. They were all three neutral ones whose filled level lay within 0.3 eV of the conduction edge, three of 13 from there to 0.7, and seven of nine at +1 within 0.6, but none of 13 deeper forms. With electrons kept at the defect, 39 levels moved by 0.05 eV (root mean square; 4% of that gap), and 81 formation energies by 0.06, but 20 others, in which more than five atoms move over 0.5 Å, by 0.18 (15%). Those tests were made before the hydroxyl was searched at −1. With about twice the starts its energy stayed within 0.05 eV at 17 of 24 sites, fell at six, by up to 0.3 eV (about 25% of r²SCAN's gap), and rose at one, by 0.4. A site then also starts from the whole cell's other minima, which lowered about one in eight, by a median of 0.3 eV and up to 1.2. Others may be missed by as much. In cells eight times as large, 20 forms with two electrons trapped beside one H were relaxed again too. Five of the nine whose filled level lay over r²SCAN's conduction edge or within 0.3 eV of it gave them to the band, but none of 11 deeper ones. With their electrons kept, their levels moved by 0.05 eV (root mean square; 3% of r²SCAN's gap). With the hydroxyl, 13 r²SCAN levels differed in VASP by 0.02 eV (2% of the gap), and 11 lay on average 0.57 eV over the RPA's, HSE06's 0.36 over, DD-PBE0's 0.04 under and HISS's 0.06 over (19, 12, 1 and 2% of G₀W₀'s gap). The correction for images puts its whole charge at the H, which by a model of two point charges lowers its level by about 0.02 eV.", "lab_check": "Nothing that this method gives for defects in this film has been checked against measurements. Against six measured amorphous oxides with Sn or Mg, HSE06's gaps were on average 31% too narrow, and HISS's and DD-PBE0's 12 and 15% off (root mean squares). What follows is of the same method in oxides of In, Ga and Zn alone. We found no measured thermodynamic level or formation energy of this defect in an amorphous film, so those and their trends with composition are unchecked. r²SCAN and HSE06 make H a shallow donor in crystalline ZnO, In₂O₃ and β-Ga₂O₃, as H or muonium is observed to be, while DD-PBE0 and HISS put its (+1/−1) level 0.3 eV under β-Ga₂O₃'s conduction edge. In dense amorphous InGaZnO₄ each method makes the lowest H⁺ stabler than the lowest H⁻ up to the conduction edge, in all eight cells, and in HSE06 no neutral atom was stable at any of 58 sites, as measured carriers and muons imply. A hydroxyl beside two trapped electrons, which was searched after that check, is stabler than the cell's lowest H⁺ at the edge in one of them in DD-PBE0 and HISS, and in none in r²SCAN or HSE06. With no bar set, H⁻'s filled level there (at the 50 or so sites where it stood out from the valence band) was on average 27% shallower in HSE06 than a measured state that grows with H but may be OH's, and 3 to 6% deeper in HISS and DD-PBE0. Five of hydrogen's harmonic wavenumbers in crystalline ZnO and In₂O₃ were 5.3% from measured ones in r²SCAN (root mean square, with the stretches' anharmonicity taken out), which just misses our bar of 5%. HSE06's gap of amorphous InGaZnO₄ is 21% under measured ones, and DD-PBE0's and HISS's are 8 to 9% over.", "cell": {"atoms": "Sn22 Zn44 O88", "side_Å": 12.36, "film's_density_g/cm³": 5.98}, "site": "cell 1, site 118, an O that was chosen at random, apart from its cell's others", "cell's_gap_eV": {"r²SCAN": 1.38, "HSE06": 2.49, "DD-PBE0": 3.38, "HISS": 3.44, "HSE06, relaxed": 2.54}, "calculated_static_permittivity_in_the_correction": 14.5, "charges": [{"charge": "+1", "starting_structures": "56, of which 7 went to another place or bonding", "hydrogen_is": "a hydroxyl", "hydrogen": [{"nearest_O_Å": 0.985, "next_O_Å": 1.76, "between_those_O_Å": 2.73, "nearest_O's_metals": "Zn at 1.99 Å (4 O), Zn at 2.06 Å (4 O), Zn at 2.14 Å (5 O)", "Bader_charge_e": 0.59}], "from_the_chosen_site_Å": 5.1, "film's_change": {"furthest_move": "Zn by 0.48 Å", "bonds_broken": "1 Zn–O", "bonds_made": "1 Zn–O"}, "atoms_within_3.5_Å_xyz": "H 0.00 0.00 0.00; O -0.67 0.49 0.53; O 0.92 -1.15 -0.96; Zn 0.03 -2.21 0.59; Zn 0.04 2.35 0.45; Zn -2.40 -0.39 -0.15; Zn 2.34 0.29 -0.92; Zn -0.22 -0.69 -2.46; Zn 0.01 0.39 2.55; O 1.92 1.89 0.02; O -1.90 -2.22 0.47; O -2.07 -0.48 -2.09; O 0.01 -1.63 2.68; O 1.96 0.07 2.46", "H's_wavenumbers_cm⁻¹": [3295, 1086, 968], "formation_energy_eV": {"r²SCAN": -0.87, "HSE06": -0.71, "DD-PBE0": -0.34, "HISS": -0.36, "HSE06, relaxed": -0.66}, "of_which_the_images'_correction_in_r²SCAN_eV": 0.11, "a_lower_form_one_hop_away": {"hop": "the proton moves to another O", "barrier_in_r²SCAN_eV": 0.31, "formation_energy_eV": {"r²SCAN": -1.0, "HSE06": -0.77, "DD-PBE0": -0.41, "HISS": -0.46, "HSE06, relaxed": -0.72}}, "to_add_for_a_free_energy_eV": {"for its H, against 0.05 bar of H₂": {"100 °C": 0.45, "250 °C": 0.57}}}, {"charge": "0", "searched_without": "any start from the hydroxyl beside trapped electrons, which with one electron may be a form too, and the lowest", "starting_structures": "2, of which 1 gave electrons to the conduction band", "hydrogen_is": "H on metal", "hydrogen": [{"nearest_O_Å": 2.403, "its_metals": "Zn at 1.73 Å (4 O), Zn at 1.73 Å (3 O)", "Bader_charge_e": -0.21}], "from_the_chosen_site_Å": 2.6, "film's_change": {"furthest_move": "Zn by 0.54 Å", "move_over_0.5_Å": "1 Zn", "bonds_broken": "1 Zn–O", "bonds_made": "1 Zn–O"}, "formation_energy_eV": {"r²SCAN": 1.81, "HSE06": 2.21, "DD-PBE0": 2.25, "HISS": 2.39}}, {"charge": "−1", "searched_as": "H⁻ on metal", "starting_structures": "45, of which 5 went to another place or bonding and 7 gave electrons to the conduction band", "hydrogen_is": "H on metal", "hydrogen": [{"nearest_O_Å": 2.453, "its_metals": "Zn at 1.63 Å (3 O), Zn at 1.78 Å (4 O)", "Bader_charge_e": -0.45}], "from_the_chosen_site_Å": 2.44, "film's_change": {"furthest_move": "Zn by 0.55 Å", "move_over_0.5_Å": "1 Zn", "bonds_broken": "2 Zn–O", "bonds_made": "1 Zn–O"}, "atoms_within_3.5_Å_xyz": "H 0.00 0.00 0.00; Zn 0.30 -0.39 -1.55; Zn -1.78 -0.04 -0.11; Sn 0.46 1.21 2.04; O -1.44 0.62 1.88; O 2.16 1.09 0.94; O -1.86 -1.95 0.14; O 1.54 1.02 -1.99; O -1.59 -0.14 -2.25; O 0.25 2.96 0.87; O 0.75 -2.19 -2.14; Zn -0.68 -2.96 -0.93; O 0.69 -0.51 3.07; Sn 3.23 0.63 -0.77; O 3.13 -1.35 -0.73; O -1.76 2.67 -1.40", "H's_wavenumbers_cm⁻¹": [1585, 1117, 486], "highest_filled_Kohn–Sham_level_with_over_8%_on_H,_where_near_or_over_the_valence_edge_eV": {"r²SCAN": -0.88, "HSE06": -1.87, "DD-PBE0": -2.74, "HISS": -2.71, "HSE06, relaxed": -1.92}, "formation_energy_eV": {"r²SCAN": 0.92, "HSE06": 0.75, "DD-PBE0": 0.36, "HISS": 0.3, "HSE06, relaxed": 0.71}, "of_which_the_images'_correction_in_r²SCAN_eV": 0.11, "to_add_for_a_free_energy_eV": {"for its H, against 0.05 bar of H₂": {"100 °C": 0.31, "250 °C": 0.43}}}, {"charge": "−1", "searched_as": "a hydroxyl beside two trapped electrons", "starting_structures": "116, of which 15 went to another place or bonding, 43 gave electrons to the conduction band and 5 trapped their charge elsewhere in the film", "hydrogen_is": "a hydroxyl", "hydrogen": [{"nearest_O_Å": 1.007, "next_O_Å": 1.47, "between_those_O_Å": 2.46, "nearest_O's_metals": "Zn at 1.92 Å (4 O), Zn at 2.06 Å (4 O), Zn at 2.08 Å (3 O)", "Bader_charge_e": 0.65}], "trapped_electrons": {"of_the_highest_filled_level": "Sn with 4 O has 21% (and gains 0.88 e), Zn with 3 O has 15% (and gains 0.29 e)", "closest_of_those_metals": "Sn–Zn at 2.63 Å, against 3.39 in the perfect film"}, "from_the_chosen_site_Å": 3.01, "film's_change": {"furthest_move": "O by 2.13 Å", "move_over_0.5_Å": "1 O, 1 Sn and 1 Zn", "bonds_broken": "2 Sn–O and 1 Zn–O", "bonds_made": "2 Zn–O"}, "atoms_within_3.5_Å_xyz": "H 0.00 0.00 0.00; O -0.23 -0.61 0.77; O 0.36 0.58 -1.30; Zn -0.87 -2.36 -0.09; Zn 1.47 -1.67 1.34; Zn -0.93 0.03 2.44; Sn 0.23 2.54 -1.23; Sn -0.10 -0.58 -2.81; O 1.71 2.46 0.20; O -0.94 2.87 0.43; O -0.01 -2.43 -1.91; O 2.45 -1.92 -0.38; O -2.11 -0.45 -2.32", "H's_wavenumbers_cm⁻¹": [2837, 1186, 1013], "trapped_electrons'_Kohn–Sham_level_eV": {"r²SCAN": -0.72, "HSE06": -1.45, "DD-PBE0": -2.28, "HISS": -2.1, "HSE06, relaxed": -1.49}, "formation_energy_eV": {"r²SCAN": 0.18, "HSE06": -0.13, "DD-PBE0": -0.52, "HISS": -0.53, "HSE06, relaxed": -0.18}, "of_which_the_images'_correction_in_r²SCAN_eV": 0.09, "to_add_for_a_free_energy_eV": {"for its H, against 0.05 bar of H₂": {"100 °C": 0.43}}, "relaxed_at_+1,_in_r²SCAN_at_the_lower_cutoff": {"over_the_form_given_at_+1_eV": 0.04, "film's_furthest_atom_from_its_first_place_Å": 0.64}}], "level_(+1/−1)_from_the_conduction_edge_eV": {"r²SCAN": 0.52, "HSE06": 0.29, "DD-PBE0": -0.09, "HISS": -0.08, "HSE06, relaxed": 0.24}, "that_level_with_each_form_at_−1_eV": {"searched as H⁻ on metal": {"r²SCAN": 0.89, "HSE06": 0.73, "DD-PBE0": 0.35, "HISS": 0.33, "HSE06, relaxed": 0.69}, "searched as a hydroxyl beside two trapped electrons": {"r²SCAN": 0.52, "HSE06": 0.29, "DD-PBE0": -0.09, "HISS": -0.08, "HSE06, relaxed": 0.24}}, "that_level_with_the_lower_forms_one_hop_away_eV": {"r²SCAN": 0.59, "HSE06": 0.32, "DD-PBE0": -0.06, "HISS": -0.03, "HSE06, relaxed": 0.27}, "stable_charge_at_the_conduction_edge,_before_any_hop": {"r²SCAN": "+1", "HSE06": "+1", "DD-PBE0": "−1", "HISS": "−1", "HSE06, relaxed": "+1"}, "those_methods_agree_on_it": false, "notes": ["At charge +1, it settled outside the places or the bonding that were searched, and the values are for where it went.", "At charge 0, in relaxed HSE06, the electrons lie in the conduction band, so there is no value.", "At charge 0, the program warns of gap_may_close in relaxed HSE06.", "At charge 0, relaxing in HSE06 led to another structure, with a move of 2.2 Å, so that has no value.", "In the second form at −1, the film doesn't go back once the defect is undone, but in r²SCAN stays 1.88 eV over where it began."], "note_on_the_runs": "A run of rough relaxations has up to four, with the time of all and the steps of the longest.", "run_times": ["rough r²SCAN relaxations of a search, in our DFT code, 67 runs (154 to 155 atoms): 51 to 1,809 s each on 4 vCPUs (AMD EPYC, Intel Xeon).", "relaxations with a learned potential, and not DFT, 2 runs (155 atoms): 6 s each on one shared H100.", "r²SCAN relaxation and single point, in our DFT code, 6 runs (154 to 155 atoms): 152 to 577 s each on 8 vCPUs (AMD EPYC, Intel Xeon).", "single points in HSE06, DD-PBE0, HISS, with the search for lower states, in our DFT code, 5 runs (154 to 155 atoms): 37 to 92 s each on one H100.", "HSE06 relaxation and single point, in our DFT code, 5 runs (154 to 155 atoms): 20 to 72 s each on one H100.", "r²SCAN force constants by finite differences, in our DFT code, 3 runs (155 atoms): 210 to 846 s each on 8 vCPUs (AMD EPYC, Intel Xeon).", "the molecule H₂ in each method, in our DFT code (2 atoms): 237 s on 8 vCPUs (Intel Xeon).", "single points in r²SCAN, HSE06, DD-PBE0, HISS, with the search for lower states, in our DFT code (154 atoms): 136 s on one H100.", "single points in HSE06, with the search for lower states, in our DFT code (154 atoms): 33 s on one H100."]}